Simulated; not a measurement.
{"formula": "Bi2FeO6", "space_group": "P4_2/mnm", "property": "surface energy and work function", "of": {"face": "(1 0 3)", "termination": "O, with 2 O at 0.16 Å, Bi2Fe at 0.94 Å, 2 O at 1.73 Å, O at 1.85 Å and O at 2.75 Å beneath it as cut"}, "method": {"name": "r²SCAN on a slab", "program": "dft", "known_error": "In our r²SCAN tests on four faces of Fe and Ni, work functions were 0.25 to 1.0 eV too low, and Fe's mean surface energy matched measurement; other magnets' are untested."}, "notes": ["The slab was started in the crystal's magnetic order, and no other was tried at the face.", "The surface stress is rough: in our test on one face of a metal, it went from 0.8 to 1.9 N/m with the mesh and the thickness.", "The moments are sizes, for each element's outermost atoms, however deep those lie. Each is within a sphere whose radius is about 0.4 of its atom's shortest bond, so a change in that bond at the face changes the value by that alone.", "The cut breaks 9.3 Bi–O (2.16 to 2.19 Å) and 4.6 Fe–O (2.01 Å) bonds per nm², for the two new faces together.", "The slab's atoms weren't shaken in DFT, so any distortion that orders the orbitals at the face may have been missed. In our tests with a U on six faces whose ions have a choice of orbitals, shaking lowered two surface energies, by 12 and 23%.", "The slab is bare and stoichiometric. A learned potential (PET-OMat) chose its cut and starting positions, from which r²SCAN relaxed it. A reconstruction may have been missed, and no other thickness was tried.", "The values leave out spin–orbit coupling.", "The remaining notes are on the crystal's structure and ground state.", "Without a U, r²SCAN can turn an insulating oxide or halide with moments into a metal.", "r²SCAN can give a metal moments that are too large, or that the real one lacks, and can choose the wrong order."], "caution": "Some of these results are doubtful; see the notes after them.", "values": {"surface_energy_J_per_m2": 0.59, "work_function_eV": null, "tensile_surface_stress_averaged_over_directions_N_per_m": 1.4, "outer_atoms_move_out_from_slab_middle_A": {"O": -0.1}, "moment_within_spheres_of_topmost_atoms_μB": {"Fe": 2.77}, "their_moment_within_spheres_in_the_crystal_μB": {"Fe": 3.72}}, "structure": {"cell": {"a": 4.873, "c": 9.885}, "sites": [["Bi", "4e", 0, 0, 0.3337], ["Fe", "2a", 0, 0, 0], ["O", "4f", 0.2933, 0.2933, 0], ["O", "8j", 0.3126, 0.3126, 0.3429]], "relaxed_in": "r²SCAN", "starting_structure": "a guess, made by putting other elements into another crystal's structure, and relaxing or resizing it with learned potentials", "slab": {"atoms": 72, "thickness_A": 10.9, "surface_cell": {"a": 4.88, "b": 17.66, "gamma": 90.0}}}, "ground_state": {"method": "r²SCAN", "program": "dft", "energy_above_hull_meV_per_atom": 78, "magnetic_order": "antiferromagnetic"}, "notes_on_the_results": {"notes": ["The crystal has next to no gap, but the slab has one of 0.32 eV, and its Fermi level is taken at the middle of that. So its levels are unreliable, and aren't given as values.", "In r²SCAN+U (U = 2.5 eV on Fe) the crystal is a metal. Here it's relaxed and cut without the U, which our slabs keep only for closed shells, or for magnets with a clear gap. The slab's d or f electrons may still have settled in other orbitals than the crystal's, which isn't checked directly.", "The remaining notes are on the crystal's structure and ground state.", "In its magnetic order, a distortion shifts atoms by up to 0.06 Å, which is averaged out in the structure that is given."]}, "run_times": {"this_property": ["The learned potential PET-OMat, first guess at the structure, which DFT may not use (72 atoms): 15 s on 4 vCPUs (AMD EPYC).", "The learned potential PET-OMat, screening and relaxations of candidate slabs, 4 runs: from 14 s (at most 96 atoms) to 2.6 min (at most 153 atoms, 1 face) on 16 vCPUs, summing to 6.7 min.", "r²SCAN relaxation in a fixed cell, 4 runs (spin-polarised, cell with vacuum): from 6.1 min (72 atoms, 32 k-points, 9 steps) to 30 min (144 atoms, 16 k-points, 23 steps) on 16 vCPUs (AMD EPYC), summing to 50 min.", "r²SCAN relaxation in a fixed cell (144 atoms, 16 k-points, spin-polarised, cell with vacuum, 17 steps): 28 min on 32 vCPUs (AMD EPYC).", "r²SCAN single point, 7 runs (spin-polarised): from 3.8 min (72 atoms, 60 k-points, cell with vacuum) to 12 min (144 atoms, 36 k-points, cell with vacuum) on 16 vCPUs, summing to 44 min.", "r²SCAN single point (144 atoms, 36 k-points, spin-polarised, cell with vacuum): 8.4 min on 32 vCPUs (AMD EPYC).", "r²SCAN single point with band energies (72 atoms, 48 k-points, bands at 18 k-points, spin-polarised, cell with vacuum): 7.2 min on 16 vCPUs (AMD EPYC).", "Together these used 48 vCPU-hours.", "These runs were for 5 cuts of its faces together."]}}